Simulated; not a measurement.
{"formula": "C10H4O2S2", "space_group": "P2_1/c", "property": "spin–orbit splittings at the band edges", "method": {"name": "r²SCAN with spin–orbit coupling", "program": "dft", "known_error": "In our tests on 11 semiconductors with no atom heavier than tellurium, r²SCAN's split-off energies were typically 5% under the measured ones (in Carrier and Wei, arXiv:cond-mat/0403409), while its gaps are usually too narrow, and its spin splittings have had only one test against measurement (Sakano et al., arXiv:1205.3005)."}, "notes": ["The bands, and so the gap, were made self-consistent with spin–orbit coupling, with no atom moved.", "The crystal has an inversion, which with time reversal keeps every level twofold, so no band's spins are split.", "Coordinates of k are in the reciprocal axes of the conventional cell."], "caution": "The crystal's structure or ground state is in some doubt; see the notes after the results.", "structure": {"cell": {"a": 5.466, "b": 5.779, "c": 13.376, "beta": 103.33}, "sites": [["C", "4e", 0.0745, 0.2013, 0.4518], ["C", "4e", 0.0945, 0.5593, 0.6844], ["C", "4e", 0.1112, 0.1015, 0.8945], ["C", "4e", 0.1596, 0.6, 0.0845], ["C", "4e", 0.2532, 0.1045, 0.5414], ["H", "4e", 0.1207, 0.0789, 0.2402], ["H", "4e", 0.2785, -0.0055, 0.9112], ["O", "4e", 0.4618, 0.1878, 0.5771], ["S", "4e", 0.3309, 0.745, 0.1884]], "relaxed_in": "r²SCAN+rVV10", "starting_structure": "a measured one from the Crystallography Open Database"}, "values": {"r²SCAN_gap_without_the_coupling_eV": 1.82, "r²SCAN_gap_with_the_coupling_eV": 1.82, "valence_top_at": "Γ", "conduction_bottom_at": "near k = (0.5, 0.46, 0)", "valence_spin_splitting_meV": 0, "valence_spin_splitting_coefficient_α_eV_Å": 0, "conduction_spin_splitting_meV": 0, "conduction_spin_splitting_coefficient_α_eV_Å": 0}, "ground_state": {"method": "r²SCAN+rVV10", "program": "dft", "energy_above_hull_meV_per_atom": 273, "magnetic_order": "none"}, "notes_on_the_results": {"notes": ["Without the coupling, neither edge is a threefold level that lies clear of the other bands, so no split-off energy is given.", "The remaining notes are on the crystal's structure and ground state.", "Its volume ends 7% smaller than in the measured structure from which it began. The calculation leaves out thermal and zero-point expansion.", "In our tests on crystals of molecules, so narrow a gap in r²SCAN+rVV10 was typically 25 to 40% narrower than HSE06's, which may itself be too narrow."]}, "run_times": {"this_property": ["r²SCAN single point (36 atoms, 24 k-points): 9 s on 4 vCPUs (AMD EPYC).", "r²SCAN single point (36 atoms, 96 k-points): 7 s on 16 vCPUs (AMD EPYC).", "r²SCAN single point with band energies, 3 runs (36 atoms, 24 k-points): from 6 s (bands at 9 k-points) to 13 s (bands at 75 k-points) on 16 vCPUs (AMD EPYC), summing to 28 s.", "r²SCAN+SOC single point with band energies (36 atoms, 24 k-points, with a search for the band edges over many further k-points): 25 s on 16 vCPUs (AMD EPYC).", "Together these used 17 vCPU-minutes."]}}